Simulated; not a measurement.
{"formula": "BiScRuO6", "space_group": "P-31c", "property": "band gap", "method": {"name": "HSE06, without phonons or spin–orbit coupling", "program": "dft", "known_error": "In our tests HSE06 left no gap in two magnets that are measured to have one of about 1 eV or more."}, "notes": ["The calculation keeps the crystal's symmetry, so it could miss a gap that needs orbitals or charges to order, or atoms to pair.", "Spin–orbit coupling, which is left out, can open a gap in a partly filled 4d or 5d shell.", "The remaining notes are on the crystal's structure and ground state.", "Without a U, r²SCAN can turn an insulating oxide or halide with moments into a metal.", "The magnetic orders were compared without spin–orbit coupling, which is strong on Ru, and can change which is lowest.", "r²SCAN can give a metal moments that are too large, or that the real one lacks, and can choose the wrong order."], "values": {"band_gap_eV": 0.0}, "structure": {"cell": {"a": 5.252, "c": 9.449}, "sites": [["Bi", "2b", 0, 0, 0], ["Sc", "2c", "1/3", "2/3", 0.25], ["Ru", "2d", "2/3", "1/3", 0.25], ["O", "12i", 0.0206, 0.3683, 0.635]], "relaxed_in": "r²SCAN", "starting_structure": "a calculated one from the Alexandria database"}, "ground_state": {"method": "r²SCAN", "program": "dft", "energy_above_hull_meV_per_atom": 46, "band_gap_eV": 0.0, "band_gap_with_spin_orbit_eV": 0.0, "magnetic_order": "ferromagnetic"}, "notes_on_the_results": {"notes": ["Neither spin has a gap at the Fermi level in HSE06."]}, "run_times": {"this_property": ["HSE06 single point with band energies, 2 runs (18 atoms, 75 k-points, bands at 4 k-points, spin-polarised): 3.0 to 3.7 min each on 16 vCPUs (AMD EPYC).", "PBEsol+U single point, 6 runs (18 atoms, 12 k-points, spin-polarised): 8 to 11 s each on 4 vCPUs (AMD EPYC), summing to 57 s.", "PBEsol+U search for the lowest filling of the orbitals (18 atoms, 12 k-points, spin-polarised, light settings): 37 s on 4 vCPUs (AMD EPYC).", "Together these used 1.9 vCPU-hours."]}}